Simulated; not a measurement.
{"formula": "Ba4Sn3O10", "space_group": "I4/mmm", "property": "spin–orbit splittings at the band edges", "method": {"name": "r²SCAN with spin–orbit coupling", "program": "dft", "known_error": "In our tests on 11 semiconductors with no atom heavier than tellurium, r²SCAN's split-off energies were typically 5% under the measured ones (in Carrier and Wei, arXiv:cond-mat/0403409), while its gaps are usually too narrow, and its spin splittings have had only one test against measurement (Sakano et al., arXiv:1205.3005)."}, "notes": ["The bands, and so the gap, were made self-consistent with spin–orbit coupling, with no atom moved.", "The crystal has an inversion, which with time reversal keeps every level twofold, so no band's spins are split.", "Coordinates of k are in the reciprocal axes of the conventional cell.", "The remaining notes are on the crystal's structure and ground state.", "The gap of an oxide of Zn, Cd, In or tetravalent Sn in r²SCAN is often half the real one."], "values": {"r²SCAN_gap_without_the_coupling_eV": 2.2, "r²SCAN_gap_with_the_coupling_eV": 2.2, "valence_top_at": "zone-boundary point k = (0.5, 0.5, 0)", "conduction_bottom_at": "Γ", "valence_spin_splitting_meV": 0, "valence_spin_splitting_coefficient_α_eV_Å": 0, "conduction_spin_splitting_meV": 0, "conduction_spin_splitting_coefficient_α_eV_Å": 0}, "structure": {"cell": {"a": 4.143, "c": 29.83}, "sites": [["Ba", "4e", 0, 0, 0.2969], ["Ba", "4e", 0, 0, 0.4313], ["Sn", "2a", 0, 0, 0], ["Sn", "4e", 0, 0, 0.1388], ["O", "4c", 0, 0.5, 0], ["O", "4e", 0, 0, 0.0692], ["O", "4e", 0, 0, 0.2078], ["O", "8g", 0, 0.5, 0.1379]], "relaxed_in": "r²SCAN", "starting_structure": "a calculated one from the Alexandria database"}, "ground_state": {"method": "r²SCAN", "program": "dft", "energy_above_hull_meV_per_atom": 0, "magnetic_order": "none"}, "notes_on_the_results": {"notes": ["Without the coupling, neither edge is a threefold level that lies clear of the other bands, so no split-off energy is given."]}, "run_times": {"this_property": ["r²SCAN+SOC single point with band energies (17 atoms, 49 k-points, with a search for the band edges): 3.3 min on 16 vCPUs (AMD EPYC)."]}}